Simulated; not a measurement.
{"formula": "Nb15Ru", "space_group": "Pm-3m", "property": "relaxed structure and formation energy", "method": {"name": "r²SCAN", "program": "dft", "known_error": "On alloys and other crystals with few anions or none in our tests, it missed measured formation enthalpies by 0.05 eV per atom and volumes by 1.5% on average. Its competing phases and elements may have used any of our builds. Put on one zero, their energies agreed within 0.13 meV per atom in nine of ten, but about one magnetic run in fifty ended in another state."}, "notes": ["A learned potential took the relaxation's first steps, and DFT finished it. No distortion of lower symmetry was looked for, except any that an order of spins or orbitals brings, so the crystal may be unstable against one.", "The hull is built from a list of measured and predicted phases of these elements, in the same method. Most of those were relaxed by a learned potential and then loosely by DFT, which in a few left the potential's cell as it was.", "In our tests the cohesive energies of 22 transition metals missed by 0.4 eV per atom on average, and a compound carries its elements' errors in proportion.", "The states at the Fermi level are averaged over about 0.1 eV.", "A label such as Nb1 counts that element's sites, in the structure's order.", "The formation energy is relative to bcc Nb and hcp Ru.", "Our list of phases has no other structure of this formula, so none was compared."], "structure": {"cell": {"a": 6.563}, "sites": [["Nb", "1a", 0, 0, 0], ["Nb", "3c", 0, 0.5, 0.5], ["Nb", "3d", 0.5, 0, 0], ["Nb", "8g", 0.2534, 0.2534, 0.2534], ["Ru", "1b", 0.5, 0.5, 0.5]], "relaxed_in": "r²SCAN", "before_relaxation": {"source": "a guess, made by putting other elements into another crystal's structure, and relaxing or resizing it with learned potentials", "space_group": "Pm-3m", "cell": {"a": 6.591}, "sites": [["Nb", "1a", 0, 0, 0], ["Nb", "3c", 0, 0.5, 0.5], ["Nb", "3d", 0.5, 0, 0], ["Nb", "8g", 0.2536, 0.2536, 0.2536], ["Ru", "1b", 0.5, 0.5, 0.5]]}}, "values": {"formation_energy_eV_per_atom": -0.07, "energy_above_hull_meV_per_atom": 3, "cohesive_energy_eV_per_atom": 6.49, "band_gap_eV": 0.0, "states_at_fermi_level_per_eV_per_atom": 1.18, "unenhanced_sommerfeld_coefficient_mJ_per_K2_per_mol_of_atoms": 2.79, "density_g_per_cm3": 8.78, "volume_Å3_per_atom": 17.66, "magnetic_order": "none", "dimensions_of_bonding": 3, "is_polar": false, "nearest_neighbours_Å": {"Nb–Ru": 2.8, "Nb–Nb": 2.83}, "neighbours": {"Nb1": "14 Nb (8 at 2.88 and 6 at 3.28 Å)", "Nb2": "12 Nb (8 at 2.83 and 4 at 3.28 Å) and 2 Ru at 3.28 Å", "Nb3": "14 Nb (8 at 2.85 and 6 at 3.28 Å)", "Nb4": "1 Ru at 2.80 Å and 13 Nb (7 at 2.83 to 2.88 and 6 at 3.24 to 3.33 Å)", "Ru": "14 Nb (8 at 2.80 and 6 at 3.28 Å)"}, "lowest_mixture_of_other_formulas": [{"formula": "Nb8Ru", "space_group": "I4/mmm", "share_of_atoms": 0.562, "formation_energy_eV_per_atom": -0.13, "structure_is_from": "OQMD"}, {"formula": "Nb", "share_of_atoms": 0.438}], "energy_above_that_mixture_meV_per_atom": 3}, "notes_on_the_results": {"notes": ["The relaxed crystal is itself among the listed phases, one built by analogy with a form of TaNb₁₄Ru.", "No lower state came from starting with parallel or opposed spins."]}, "run_times": {"relaxation_and_ground_state": ["The learned potential PET-MAD, first guess at the structure, which DFT may not use (16 atoms): 9 s on 4 vCPUs (AMD EPYC).", "r²SCAN single point, 13 runs (16 atoms): from 8 s (108 k-points, light settings) to 39 s (686 k-points) on 4 vCPUs (AMD EPYC), summing to 3.5 min.", "r²SCAN relaxation (16 atoms, 128 k-points, 6 steps): 9 s on 16 vCPUs (AMD EPYC).", "r²SCAN single point with band energies (16 atoms, 256 k-points, bands at 48 k-points): 10 s on 16 vCPUs (AMD EPYC).", "Together these used 20 vCPU-minutes."]}}